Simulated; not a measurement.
{"formula": "Ba2NdIrO6", "space_group": "Fm-3m", "property": "electric field gradients and quadrupole couplings", "method": {"name": "r²SCAN", "program": "our DFT code", "known_error": "In our tests on 74 crystals, none a known magnet or with a U, 83 quadrupole couplings lay typically 10% from the measured ones, but small ones can be far off, and in four salts with nearly degenerate d orbitals Fe's Mössbauer splittings were mostly 1.6 to 3 times too large."}, "notes": ["The gradients are for atoms at rest. Vzz is the tensor's principal value of largest size. A coupling is the size of eQVzz/h, for the isotope's tabulated quadrupole moment Q (Stone, IAEA, INDC(NDS)-0833, 2021).", "Spin–orbit coupling is left out, which can move the gradients at and beside Ir. In our tests it moved some heavy elements' by next to nothing, and Bi's in Bi₂Se₃ by over half.", "The gradients are those of the magnetic state, whose order, uneven filling of the orbitals or slight distortion can give a site a gradient or an asymmetry that the structure's symmetry forbids. Where it makes a site's atoms differ, the largest is given. An NQR line leaves out the hyperfine field of that order, which would split it.", "In our tests on five metals of lanthanides with 4f in the core, each relaxed in both codes, our DFT code's and VASP's gradients at atoms other than the lanthanide and Pt differed by up to a quarter, and small ones and their asymmetries by more.", "Any hyperfine field from the 4f moments of Nd is left out.", "The remaining notes are on the crystal's structure and ground state.", "Nd is calculated as trivalent, with its 4f electrons held in the core, so their moment and levels are left out. Its PAW file is pslibrary's, regenerated with an added f projector that was set by agreement with VASP.", "Without a U, r²SCAN can turn an insulating oxide or halide with moments into a metal.", "The ground state's values with spin–orbit coupling are our DFT code's without it, plus the changes that VASP finds in r²SCAN, since our DFT code can't add it with our PAW files that hold 4f electrons in the core.", "The magnetic orders were compared without spin–orbit coupling, which is strong on Ir, and can change which is lowest.", "r²SCAN can give a metal moments that are too large, or that the real one lacks, and can choose the wrong order."], "caution": "The crystal's structure or ground state is in some doubt; see the notes after the results.", "values": {"sites": {"Ba": {"Vzz_1e21_V_per_m2": 0.0}, "Nd": {"Vzz_1e21_V_per_m2": 0.0}, "Ir": {"Vzz_1e21_V_per_m2": 0.0}, "O": {"Vzz_1e21_V_per_m2": 5.99, "asymmetry": 0.0, "Vzz_axis": "along ⟨100⟩ (towards a neighbouring Ir)", "isotope": "17O", "quadrupole_coupling_size_MHz": 3.71, "highest_NQR_line_MHz": 1.11}}}, "structure": {"cell": {"a": 8.52}, "sites": [["Ba", "8c", 0.25, 0.25, 0.25], ["Nd", "4a", 0, 0, 0], ["Ir", "4b", 0.5, 0.5, 0.5], ["O", "24e", 0.2701, 0, 0]], "relaxed_in": "r²SCAN", "starting_structure": "a calculated one from the Materials Project"}, "ground_state": {"method": "r²SCAN", "program": "our DFT code", "energy_above_hull_meV_per_atom": 0, "magnetic_order_without_4f_moments": "ferromagnetic"}, "notes_on_the_results": {"notes": ["Among the atoms of O, Vzz lies along 3 different directions.", "By Löwdin's projections, O's p orbital along the axis of Vzz holds 1.54 electrons, and the two across it 1.70 each on average. These counts move charge from anions to cations, so they compare only between sites with like neighbours, and to about 0.03 electron. In our tests an imbalance of under 0.2 electron followed the gradient poorly.", "The remaining notes are on the crystal's structure and ground state.", "The Ir ions lie on a symmetry axis and, by a rough count from the net moment, may have their d level partly filled. Uniform strains that split it led to no clearly lower state, but no run started from a Jahn–Teller distortion that alternates from ion to ion. So r²SCAN could have missed a gap that needs such a distortion, or an order of the orbitals or charges.", "By the formula's charges, its Ir has four 5d electrons, and in an octahedron spin–orbit coupling usually leaves such an ion with no moment (J = 0). So the real crystal may well have no moments on Ir, and no order of them. In our tests K₂OsBr₆ and Ba₂YIrO₆ kept their moments even with the coupling, though both are really non-magnetic (Warzanowski et al., doi:10.1103/PhysRevB.108.125120, 2023; and Hammerath et al., arXiv:1707.06027, 2017)."]}, "run_times": {"this_property": ["Our DFT code, r²SCAN single point with electric field gradients, 2 runs (10 atoms, spin-polarised): 12 s (11×11×11 k-mesh) and 21 s (14×14×14 k-mesh) on 16 vCPUs (AMD EPYC).", "Our DFT code, r²SCAN single point (10 atoms, 8×8×8 k-mesh, spin-polarised): 20 s on 4 vCPUs (AMD EPYC).", "Together these used 10 vCPU-minutes."]}}